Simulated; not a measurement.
{"formula": "SrB2O4", "space_group": "Pbcn", "property": "point defect", "of": {"defect": "O vacancy", "site": ["O", "8d", 0.091, 0.2364, 0.5944]}, "method": {"name": "DD-RSH-CAM supercell at one k-point, with the atoms held where r²SCAN left them after a search in PBEsol, and corrected for its size", "program": "VASP 6.6.1, with our DFT code for the band gap and the permittivities, and pydefect 0.10.1 for the correction", "known_error": "Seven anion vacancies' levels were 0.2 eV from measured ones on average."}, "notes": ["Charges from +2 to −2 were calculated, in a supercell of 112 atoms whose images lie 10.9 Å apart. There, at one mean-value k-point, away from Γ, VASP relaxed twelve defect structures with PBEsol, and then, with r²SCAN, the best at each charge that the defect held. A relaxation stops, often at its first step in the second functional, once it is predicted to gain under 4 meV more in the first or 8 meV in the second, and that gain is counted. One that runs out of steps may have up to 50 meV left. The size correction (after Kumagai and Oba) uses a static permittivity of 5.4 to 7.4 by axis. Of two sites it is on the one that is lowest at a charge of +2, by 1.33 eV in PBEsol. Its other charges were started only there, and on another site its levels may differ.", "Only the nearest neighbours are listed, so longer bonds may be left out.", "The remaining notes are on the crystal's structure and ground state.", "A real form can lie above another if it is made at high pressure or temperature. DFT can also misrank two forms, as r²SCAN puts rutile above anatase, and hcp Co above bcc.", "The gap in r²SCAN is typically 20 to 30% too narrow, by our tests."], "caution": "Some of these results are doubtful; see the notes after them.", "values": {"host_band_gap_eV": 9.38, "stable_charges": [2, 0, -1], "transition_levels": [{"charges": "+2/0", "above_valence_band_eV": 5.58, "below_conduction_band_eV": 3.8}, {"charges": "0/-1", "above_valence_band_eV": 8.63, "below_conduction_band_eV": 0.74}]}, "structure": {"cell": {"a": 12.033, "b": 4.343, "c": 6.583}, "sites": [["Sr", "4c", 0, 0.2382, 0.25], ["B", "8d", 0.1943, 0.3305, 0.6262], ["O", "8d", 0.091, 0.2364, 0.5944], ["O", "8d", 0.2112, 0.3503, 0.1471]], "relaxed_in": "r²SCAN", "starting_structure": "a measured one from the Crystallography Open Database"}, "ground_state": {"method": "r²SCAN", "program": "our DFT code", "energy_above_hull_meV_per_atom": 7, "magnetic_order": "none"}, "notes_on_the_results": {"notes": ["VASP then ran DD-RSH-CAM on five of the defect's structures and on the perfect cell, with the atoms held. Those are the states that were stable in r²SCAN or might become so, and the hybrid hasn't tested any other charge. The valence-band top is the perfect cell's highest level, moved by r²SCAN's step from its k-point to the true top, and the gap of 9.4 eV is DD-RSH-CAM's by our DFT code. DD-RSH-CAM's share of exact exchange falls from 100% at short range to 38% at long range, which is the inverse of the crystal's electronic permittivity, and is half way between at 0.3 Å.", "As the Fermi level rises through the gap, the defect's charge goes from +2 to 0, then −1. (+2/0) lies 5.58 eV above the valence-band top and 3.80 eV below the conduction-band bottom. It takes more than one electron at once (negative U), and there the charge +1 lies 0.32 eV higher. (0/−1) lies 8.63 eV above the valence-band top and 0.74 eV below the conduction-band bottom.", "Counting from the valence-band top, the study from r²SCAN's energies, in HSE06's gap of 6.8 eV, has (+2/0) at 3.54 eV; (0/−1) at 6.57 eV. That puts (+2/0) 3.29 eV and (0/−1) 0.26 eV below HSE06's conduction-band bottom.", "At a charge of +2, one B atom nearby moves 1.0 Å away from the site, and then has 3 O at 1.30 to 1.44 Å. At a charge of 0, its nearest B (at first 1.33 Å away) moves about 0.15 Å inwards. At a charge of −1, with one unpaired electron and 60% of the atoms' spin on one B, its nearest B (at first 1.33 Å away) moves about 0.25 Å inwards.", "At a charge of −2, DD-RSH-CAM leaves a force of 1.2 eV/Å, net of any in the perfect cell, on an atom of a localised state that misses being stable by 0.47 eV, so that state might gain up to some tenths of an eV by relaxing.", "In the study in r²SCAN, the last electron at a charge of −1 is bound hardly more deeply, if at all, than one that traps itself in the perfect crystal, which gains 0.53 eV with its self-interaction avoided. So it may belong or pass to the host, and that charge may not be stable. In our tests on nine oxides of Zn, Cd or main-group metals, DD-RSH-CAM's gap was always wider than the measured one, by 0.7 eV on average. So this gap may be too wide, and levels may lie nearer one edge or both than is given.", "The remaining notes are on the crystal's structure and ground state.", "The crystal lies 7 meV per atom above another structure of this formula, one built by analogy with a form of SrB₂S₄, in space group P2_1/c."]}, "run_times": {"this_property": ["Our DFT code, r²SCAN DFPT permittivity and Born charges with their ground state (28 atoms, 24 k-points, further k-points of its own for the field's response): 3 s on one H100 GPU.", "Our DFT code, RPA@r²SCAN dielectric matrix at one q-point with its ground state (28 atoms, 2 k-points, 1,435 empty bands, 150 eV screening cutoff): 40 s on 16 vCPUs (AMD EPYC).", "Our DFT code, DD-RSH-CAM single point (28 atoms, 30 k-points): 67 s on 16 vCPUs (AMD EPYC).", "Our DFT code, DD-RSH-CAM's screened stand-in single point with band energies (28 atoms, 30 k-points, bands at 1 k-point): 95 s on 16 vCPUs (AMD EPYC).", "Our DFT code, r²SCAN single point (28 atoms, 24 k-points): 12 s on 4 vCPUs (Intel Xeon 6975P-C).", "Our DFT code, HSE06 single point with band energies (28 atoms, 30 k-points, bands at 1 k-point): 88 s on 16 vCPUs (AMD EPYC).", "Our DFT code, r²SCAN single point with band energies (28 atoms, 64 k-points, bands at 4 k-points): 18 s on 4 vCPUs (AMD EPYC).", "Our DFT code, r²SCAN DFPT Γ-point phonons, permittivity and Born charges with their ground state (28 atoms, 24 k-points, further k-points of its own for the field's response): 5 s on one H100 GPU.", "pydefect, finite-size charge corrections, 18 runs: 2 to 4 s each on 4 vCPUs, summing to 46 s.", "Its runs, timed or not, include those on the perfect crystal, and the semilocal search for the defect's structures."]}}